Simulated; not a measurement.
{"formula": "Cs2PtH4", "space_group": "P4_2/mnm", "property": "infrared spectrum", "method": {"name": "r²SCAN, from the harmonic vibrations at Γ and the Born charges", "program": "dft", "known_error": "In our tests of r²SCAN on 200 measured infrared and Raman lines of 41 crystals, half of the frequencies were within 1.6% and nine in ten within 7%, soft ones worst, but no intensity was compared with a measurement."}, "notes": ["Only a few kinds of bond are examined in naming a mode's motion, so it may also stretch others.", "The lines are at their harmonic, transverse frequencies. Stability away from Γ wasn't calculated. Intensities are areas, averaged over directions and for a mole of the formula as it's written. A relative one has the largest as 100, and is null where symmetry forbids the line. Brackets give the direction of the field that is absorbed. Only the main shares of the kinetic energy are given.", "The values leave out spin–orbit coupling.", "The remaining notes are on the crystal's structure and ground state.", "The gap in r²SCAN is typically 20 to 30% too narrow, by our tests.", "With spin–orbit coupling a gap in r²SCAN is usually too narrow, so it needn't be nearer the real one than the gap without."], "caution": "Some of these results are doubtful; see the notes after them.", "structure": {"cell": {"a": 6.195, "c": 8.779}, "sites": [["Cs", "4d", 0, 0.5, 0.25], ["Pt", "2a", 0, 0, 0], ["H", "4e", 0, 0, 0.1878], ["H", "4f", 0.1883, 0.1883, 0]], "relaxed_in": "r²SCAN", "starting_structure": "a calculated one from the Materials Project"}, "values": {"infrared_active_lines": 10, "strongest_line_cm-1": 1652, "its_intensity_km_per_mol": 1764, "total_intensity_km_per_mol": 3713, "highest_polar_longitudinal_frequency_cm-1": 1707, "lines": [{"frequency_cm-1": 34, "symmetry": "Eg", "relative_intensity": null, "raman_active": true, "kinetic_energy": "Cs 99%"}, {"frequency_cm-1": 38, "symmetry": "Eu (⊥ c)", "relative_intensity": 0, "raman_active": false, "kinetic_energy": "Pt 62%, Cs 36%", "motion": "shifts PtH₄ groups"}, {"frequency_cm-1": 40, "symmetry": "B1g", "relative_intensity": null, "raman_active": true, "kinetic_energy": "Cs 99%"}, {"frequency_cm-1": 41, "symmetry": "A1u", "relative_intensity": null, "raman_active": false, "kinetic_energy": "Cs 100%"}, {"frequency_cm-1": 57, "symmetry": "Eg", "relative_intensity": null, "raman_active": true, "kinetic_energy": "Cs 100%"}, {"frequency_cm-1": 65, "symmetry": "B1u", "relative_intensity": null, "raman_active": false, "kinetic_energy": "Pt 98%", "motion": "shifts PtH₄ groups"}, {"frequency_cm-1": 66, "symmetry": "A2u (∥ c)", "relative_intensity": 2, "raman_active": false, "kinetic_energy": "Pt 56%, Cs 43%", "motion": "shifts PtH₄ groups"}, {"frequency_cm-1": 70, "symmetry": "B2g", "relative_intensity": null, "raman_active": true, "kinetic_energy": "Cs 100%"}, {"frequency_cm-1": 71, "symmetry": "Eu (⊥ c)", "relative_intensity": 2, "raman_active": false, "kinetic_energy": "Cs 65%, Pt 35%"}, {"frequency_cm-1": 79, "symmetry": "Eu (⊥ c)", "relative_intensity": 3, "raman_active": false, "kinetic_energy": "Pt 58%, Cs 42%", "motion": "shifts PtH₄ groups"}, {"frequency_cm-1": 394, "symmetry": "Eg", "relative_intensity": null, "raman_active": true, "kinetic_energy": "H 99%", "motion": "turns PtH₄ groups"}, {"frequency_cm-1": 397, "symmetry": "Eg", "relative_intensity": null, "raman_active": true, "kinetic_energy": "H 100%", "motion": "turns PtH₄ groups"}, {"frequency_cm-1": 399, "symmetry": "B1g", "relative_intensity": null, "raman_active": true, "kinetic_energy": "H 99%", "motion": "turns PtH₄ groups"}, {"frequency_cm-1": 428, "symmetry": "A2g", "relative_intensity": null, "raman_active": false, "kinetic_energy": "H 100%", "motion": "turns PtH₄ groups"}, {"frequency_cm-1": 805, "symmetry": "Eg", "relative_intensity": null, "raman_active": true, "kinetic_energy": "H 100%", "motion": "bends PtH₄ groups"}, {"frequency_cm-1": 826, "symmetry": "Eu (⊥ c)", "relative_intensity": 0, "raman_active": false, "kinetic_energy": "H 100%", "motion": "bends PtH₄ groups"}, {"frequency_cm-1": 846, "symmetry": "B1u", "relative_intensity": null, "raman_active": false, "kinetic_energy": "H 99%", "motion": "bends PtH₄ groups"}, {"frequency_cm-1": 846, "symmetry": "A2u (∥ c)", "relative_intensity": 0, "raman_active": false, "kinetic_energy": "H 99%", "motion": "bends PtH₄ groups"}, {"frequency_cm-1": 855, "symmetry": "Eu (⊥ c)", "relative_intensity": 3, "raman_active": false, "kinetic_energy": "H 99%", "motion": "bends PtH₄ groups"}, {"frequency_cm-1": 858, "symmetry": "Eu (⊥ c)", "relative_intensity": 0, "raman_active": false, "kinetic_energy": "H 99%", "motion": "bends PtH₄ groups"}, {"frequency_cm-1": 1644, "symmetry": "Eu (⊥ c)", "relative_intensity": 98, "raman_active": false, "kinetic_energy": "H 99%", "motion": "stretches Pt–H antisymmetrically"}, {"frequency_cm-1": 1652, "symmetry": "A2u (∥ c)", "relative_intensity": 100, "raman_active": false, "kinetic_energy": "H 99%", "motion": "stretches Pt–H antisymmetrically"}, {"frequency_cm-1": 1675, "symmetry": "B1u", "relative_intensity": null, "raman_active": false, "kinetic_energy": "H 99%", "motion": "stretches Pt–H antisymmetrically"}, {"frequency_cm-1": 2061, "symmetry": "A1g", "relative_intensity": null, "raman_active": true, "kinetic_energy": "H 100%", "motion": "stretches Pt–H antisymmetrically"}, {"frequency_cm-1": 2062, "symmetry": "B2g", "relative_intensity": null, "raman_active": true, "kinetic_energy": "H 100%", "motion": "stretches Pt–H"}, {"frequency_cm-1": 2067, "symmetry": "A1g", "relative_intensity": null, "raman_active": true, "kinetic_energy": "H 100%", "motion": "stretches Pt–H"}, {"frequency_cm-1": 2069, "symmetry": "B2g", "relative_intensity": null, "raman_active": true, "kinetic_energy": "H 100%", "motion": "stretches Pt–H"}]}, "ground_state": {"method": "r²SCAN", "program": "dft", "energy_above_hull_meV_per_atom": 0, "magnetic_order": "none"}, "notes_on_the_results": {"notes": ["By symmetry, the optical modes are 2A1g + 2B1g + 3B2g + 5Eg, seen in Raman spectra alone; 3A2u + 7Eu, seen in infrared spectra alone; and A1u + A2g + 3B1u, seen in neither.", "The second strongest line, at 1644 cm⁻¹, is 98% as strong as the strongest, so a small error could make them change places.", "The Born charges, as means over directions and each element's atoms, are 1.17 for Cs, −0.92 for Pt and −0.36 for H. A line's dipole needn't follow from the mean Born charges, since their principal values run from −2.04 to −0.36 for Pt and from −0.96 to 0.02 for H."]}, "run_times": {"this_property": ["r²SCAN DFPT Γ-point phonons, permittivity and Born charges with their ground state (14 atoms, 36 k-points, further k-points of its own for the field's response): 21 s on 16 vCPUs (AMD EPYC)."]}}